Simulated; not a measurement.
{"material": "amorphous SiO₂/largely crystalline HfO₂ with an oxide layer of 75% Ba and 25% Sr", "family": "dipole layers between amorphous silica and largely crystalline hafnia", "design": {"dopant": "Sr", "codopant": "Ba", "share": 75}, "added_cations_1e14_per_cm2": {"Ba": 5.44, "Sr": 1.81}, "method": "Learned potentials made this structure. NEP89 quenched the two films, and PET-MAD relaxed them, and then, with every mass set to 25 u, melted the middle of the stack at 5000 K, held it at 3200 K for 4.5 ps, cooled it to 1400 K in 9 ps and then to 100 K, and relaxed it. r²SCAN at 500 eV (PAW, Γ point, dipole correction) then relaxed it for up to 12 steps, towards 0.12 eV/Å. Atoms tagged 0 stayed where the potentials put them, and those tagged 2 moved as one body. The undoped stacks' and crystalline oxides' values were calculated beforehand in the DFT code, with the same PAW files. A threshold shift is the vacuum step of a blank, which is the same stack with a layer of HfO₂, less this stack's.", "check_against_measurements": "This method missed its check: for six elements, differences between mean shifts were 0.32 V off, where 0.25 was allowed and predicting no change gives 0.44. That supports a large change's direction, and not its size. The other quantities are unchecked. No measured shift was compared for Ba. Measured with Sr alone, in other stacks: the most negative of five caps of unknown dose (Kirsch et al., Applied Physics Letters, 2008), whose shifts were 0.25 to 0.6 V in size (Sivasubramani et al., VLSI Symposium 2007).", "limits": "There is no silicon channel, gate metal or fixed charge, and the layer was put at the interface by hand. The potentials have no explicit long-range electrostatics. PET-MAD's energies favour large dipoles more than r²SCAN's do, so it probably exaggerates differences between layers. The slab's free faces can set its gap. The melt's height is fixed by an assumed volume for each oxide, which the added thickness mostly repeats.", "note": "This is one small glass. Its step scatters from glass to glass by 0.6 to 1.2 V, depending on the layer, so only the mean of many is a prediction. A state's shares are as the DFT code divides it among the atoms, and another division would give other shares.", "zero_of_the_shifts": "The blank only adds HfO₂ to HfO₂, which should shift nothing, yet its vacuum step lies 0.26 ± 0.05 V from that of the stack with no layer, for an unknown cause. So the zero of these shifts is unsure by about that much, and those from the blank were mostly more negative than the measured ones.", "threshold_shift_of_all_cells_V": {"mean": -1.369, "standard_error": 0.078, "cells": 128, "mean_from_the_stack_with_no_layer": -1.104}, "r2SCAN": {"vacuum_step_hafnia_less_silica_eV": 0.517, "slab_gap_eV": 3.389, "highest_filled_state_shares": {"Si": 0.0, "O": 0.92, "Hf": 0.04, "Ba": 0.01, "Sr": 0.03}, "lowest_empty_state_shares": {"Si": 0.18, "O": 0.65, "Hf": 0.02, "Ba": 0.13, "Sr": 0.02}, "threshold_shift_V": -1.921, "largest_force_left_eV_per_angstrom": 1.034, "dopants": {"Ba": {"effective_coordination_number": 5.05, "oxygen_bond_angstrom": 2.674, "share_of_its_oxygens_on_Si": 0.68, "share_of_its_oxygens_on_Hf": 0.32}, "Sr": {"effective_coordination_number": 4.75, "oxygen_bond_angstrom": 2.461, "share_of_its_oxygens_on_Si": 0.64, "share_of_its_oxygens_on_Hf": 0.36}}, "Si_O_Si_bridges": 43, "oxygens_on_one_Si": 10, "O_O_bonds": 0}, "structure_from_the_learned_potentials": {"cell_angstrom": [10.5, 10.5, 29.0], "elements": "Si O Si O O Si Si O Si O O O O Si O Si O O O O Si O Si O O Si Si Si O O O O Si O O Si O O O Si O O O Si O Si O O O O O O O Si Si O O O O O O O Si Si Si O Si O O Si O O O Hf O O O Hf Hf O Hf O O O O O O O O O O Hf O O O Hf O O O Hf O O O O O Hf O O O Hf O Hf O Hf Hf O Hf O O O O O Hf Hf O Hf Hf O O O Hf O Hf Hf O O Hf O O O Hf O Hf Hf O Ba Sr Sr O Ba Ba Ba O Ba O O O O Ba O", "tags": "0000110001101111111110100001111010101101010011010100110011100000000011001221112122121221222111111121221122212212212212111222111122122112212221111111111111111111", "positions_angstrom": [[4.75, 7.036, 8.393], [2.42, 5.132, 5.647], [0.911, 1.338, 5.912], [9.968, 1.146, 5.143], [7.705, 10.335, 14.492], [9.096, 5.673, 9.002], [4.015, 5.354, 6.024], [6.361, 6.863, 8.603], [9.177, 10.267, 5.576], [9.516, 8.031, 11.722], [6.591, 4.108, 11.773], [8.077, 5.046, 7.745], [4.7, 3.776, 13.63], [5.592, 0.913, 10.698], [9.848, 7.192, 8.922], [0.416, 8.424, 12.347], [1.813, 6.429, 8.782], [9.117, 4.328, 12.567], [4.594, 0.805, 9.327], [1.721, 9.009, 9.338], [1.511, 4.846, 9.085], [4.184, 5.686, 7.633], [2.768, 8.503, 10.514], [8.884, 2.545, 7.858], [4.571, 6.675, 5.236], [6.017, 2.934, 6.0], [1.333, 4.062, 6.24], [8.034, 1.056, 13.562], [1.798, 7.724, 11.573], [7.304, 6.396, 12.747], [3.321, 9.816, 11.26], [9.097, 10.41, 7.216], [10.115, 3.136, 13.092], [2.568, 8.235, 5.256], [4.976, 2.181, 11.474], [8.727, 3.839, 6.884], [0.447, 8.025, 13.897], [6.891, 1.106, 9.676], [7.56, 3.459, 5.795], [7.86, 5.16, 11.921], [10.188, 4.301, 6.247], [8.485, 0.542, 12.014], [1.618, 2.688, 5.406], [0.97, 7.788, 8.608], [10.379, 4.678, 9.199], [9.954, 0.707, 11.36], [4.386, 8.223, 7.332], [0.855, 3.681, 13.909], [6.209, 0.022, 7.251], [9.893, 0.737, 9.683], [0.701, 8.116, 7.074], [10.209, 9.089, 5.055], [2.358, 4.318, 10.314], [5.753, 3.046, 12.685], [6.171, 10.5, 5.621], [0.667, 1.459, 7.511], [6.726, 2.016, 13.427], [8.241, 5.616, 10.377], [3.961, 7.548, 9.863], [5.818, 1.536, 5.16], [7.659, 10.104, 5.046], [1.819, 3.884, 7.762], [4.148, 8.184, 5.71], [5.887, 1.155, 8.361], [1.2, 8.951, 5.77], [4.926, 4.071, 5.607], [9.696, 1.158, 8.102], [5.078, 9.391, 5.12], [9.256, 2.056, 13.986], [4.374, 9.699, 12.6], [1.77, 10.483, 5.781], [5.759, 2.565, 7.57], [4.021, 9.262, 18.17], [4.293, 2.513, 23.53], [0.293, 9.517, 21.942], [6.717, 4.24, 20.333], [1.458, 2.513, 18.245], [5.325, 9.491, 19.779], [6.959, 7.763, 22.427], [3.973, 6.183, 18.197], [4.296, 6.012, 23.529], [3.15, 0.764, 23.952], [9.434, 0.756, 20.125], [5.592, 7.762, 23.9], [2.78, 4.482, 16.371], [0.295, 6.015, 21.941], [5.544, 9.516, 21.943], [9.128, 9.59, 18.193], [0.34, 4.263, 23.896], [8.069, 2.513, 22.138], [8.072, 6.013, 22.136], [2.751, 4.228, 18.412], [4.168, 7.757, 20.231], [1.41, 6.155, 18.245], [3.969, 2.598, 18.213], [5.318, 6.01, 19.812], [9.16, 5.859, 18.112], [1.437, 0.786, 20.248], [8.4, 4.263, 23.949], [0.037, 6.013, 19.768], [5.541, 2.514, 21.943], [3.151, 7.764, 23.951], [1.489, 9.44, 18.354], [1.429, 7.744, 20.344], [0.29, 2.512, 21.939], [9.545, 2.512, 23.526], [3.149, 4.264, 23.954], [6.598, 5.692, 18.245], [5.591, 4.262, 23.899], [9.548, 9.512, 23.53], [6.716, 0.764, 20.311], [9.544, 6.012, 23.527], [0.343, 0.764, 23.899], [8.014, 4.201, 18.762], [1.708, 4.263, 22.426], [2.821, 9.514, 22.139], [2.741, 0.778, 18.351], [5.544, 6.013, 21.942], [6.65, 9.714, 18.233], [9.457, 7.738, 19.849], [1.462, 4.277, 20.187], [8.402, 0.765, 23.954], [4.295, 9.514, 23.528], [6.958, 0.763, 22.428], [6.715, 7.748, 20.045], [0.056, 9.51, 19.776], [7.942, 7.83, 18.277], [7.366, 7.611, 16.374], [2.818, 2.514, 22.141], [2.822, 6.012, 22.14], [5.274, 2.521, 19.773], [5.591, 0.765, 23.901], [1.708, 0.763, 22.424], [2.739, 7.78, 18.8], [4.196, 4.314, 19.975], [8.07, 9.514, 22.146], [1.71, 7.763, 22.425], [4.212, 0.721, 19.858], [8.401, 7.76, 23.953], [0.342, 7.765, 23.898], [6.957, 4.263, 22.425], [9.183, 2.515, 18.286], [8.007, 0.799, 18.733], [0.156, 2.498, 19.8], [4.073, 0.345, 13.637], [7.506, 8.332, 10.322], [8.413, 8.061, 14.197], [2.841, 2.437, 14.904], [0.523, 10.101, 11.886], [3.989, 5.816, 12.068], [5.27, 9.984, 15.908], [0.694, 5.727, 15.773], [0.068, 2.187, 11.755], [2.275, 1.796, 10.087], [5.753, 10.12, 11.628], [9.444, 4.268, 20.154], [6.707, 2.506, 18.315], [3.123, 0.727, 16.463], [5.357, 5.668, 16.099], [4.548, 8.189, 13.065]]}, "structure_after_r2SCAN": {"cell_angstrom": [10.5, 10.5, 29.0], "elements": "Si O Si O O Si Si O Si O O O O Si O Si O O O O Si O Si O O Si Si Si O O O O Si O O Si O O O Si O O O Si O Si O O O O O O O Si Si O O O O O O O Si Si Si O Si O O Si O O O Hf O O O Hf Hf O Hf O O O O O O O O O O Hf O O O Hf O O O Hf O O O O O Hf O O O Hf O Hf O Hf Hf O Hf O O O O O Hf Hf O Hf Hf O O O Hf O Hf Hf O O Hf O O O Hf O Hf Hf O Ba Sr Sr O Ba Ba Ba O Ba O O O O Ba O", "tags": "0000110001101111111110100001111010101101010011010100110011100000000011001221112122121221222111111121221122212212212212111222111122122112212221111111111111111111", "positions_angstrom": [[4.75, 7.036, 8.393], [2.42, 5.132, 5.647], [0.911, 1.338, 5.912], [9.968, 1.146, 5.143], [8.177, 10.917, 14.826], [9.108, 5.722, 8.951], [4.015, 5.354, 6.024], [6.361, 6.863, 8.603], [9.177, 10.267, 5.576], [9.624, 8.499, 11.468], [7.229, 4.18, 11.966], [8.077, 5.046, 7.745], [4.895, 4.081, 13.347], [5.849, 1.027, 10.699], [9.846, 7.233, 8.863], [0.52, 8.689, 12.199], [1.787, 6.414, 8.792], [9.717, 4.858, 12.371], [4.692, 0.918, 9.453], [1.794, 9.01, 9.254], [1.491, 4.814, 9.09], [4.184, 5.686, 7.633], [2.854, 8.497, 10.395], [8.884, 2.545, 7.858], [4.571, 6.675, 5.236], [6.017, 2.934, 6.0], [1.333, 4.062, 6.24], [8.284, 1.49, 13.678], [1.824, 7.853, 11.492], [7.679, 6.649, 12.812], [3.517, 9.735, 11.134], [9.097, 10.41, 7.216], [10.411, 3.423, 12.728], [2.568, 8.235, 5.256], [5.482, 2.448, 11.343], [8.727, 3.839, 6.884], [0.518, 8.18, 13.708], [7.041, 1.038, 9.56], [7.56, 3.459, 5.795], [8.224, 5.458, 11.935], [10.188, 4.301, 6.247], [8.621, 0.734, 12.181], [1.618, 2.688, 5.406], [0.97, 7.788, 8.608], [10.352, 4.7, 9.172], [9.984, 0.822, 11.282], [4.386, 8.223, 7.332], [1.394, 3.696, 13.266], [6.209, 0.022, 7.251], [9.778, 0.648, 9.656], [0.701, 8.116, 7.074], [10.209, 9.089, 5.055], [2.28, 4.363, 10.384], [6.077, 3.3, 12.632], [6.171, 10.5, 5.621], [0.667, 1.459, 7.511], [6.814, 2.21, 13.576], [8.29, 5.838, 10.34], [3.99, 7.473, 9.838], [5.818, 1.536, 5.16], [7.659, 10.104, 5.046], [1.819, 3.884, 7.762], [4.148, 8.184, 5.71], [5.887, 1.155, 8.361], [1.2, 8.951, 5.77], [4.926, 4.071, 5.607], [9.696, 1.158, 8.102], [5.078, 9.391, 5.12], [9.43, 2.662, 13.794], [4.452, 9.9, 12.51], [1.77, 10.483, 5.781], [5.759, 2.565, 7.57], [4.248, 9.475, 17.636], [4.495, 2.739, 22.916], [0.495, 9.743, 21.328], [6.896, 4.453, 19.702], [1.685, 2.759, 17.601], [5.52, 9.731, 19.234], [7.161, 7.989, 21.813], [4.203, 6.42, 17.6], [4.498, 6.238, 22.915], [3.352, 0.99, 23.338], [9.639, 0.997, 19.498], [5.794, 7.988, 23.286], [2.854, 4.91, 15.744], [0.497, 6.241, 21.328], [5.746, 9.742, 21.33], [9.35, 9.801, 17.607], [0.542, 4.489, 23.283], [8.271, 2.739, 21.524], [8.274, 6.24, 21.523], [2.966, 4.527, 17.811], [4.353, 7.969, 19.667], [1.623, 6.392, 17.686], [4.19, 2.874, 17.474], [5.524, 6.24, 19.226], [9.439, 5.993, 17.46], [1.628, 1.025, 19.624], [8.602, 4.49, 23.336], [0.247, 6.22, 19.194], [5.743, 2.741, 21.329], [3.354, 7.99, 23.337], [1.7, 9.669, 17.799], [1.602, 7.966, 19.734], [0.492, 2.738, 21.325], [9.747, 2.738, 22.912], [3.351, 4.49, 23.34], [6.88, 6.022, 17.7], [5.793, 4.488, 23.285], [9.75, 9.738, 22.916], [6.923, 1.015, 19.675], [9.746, 6.238, 22.913], [0.545, 0.99, 23.285], [8.225, 4.421, 18.164], [1.91, 4.49, 21.812], [3.024, 9.74, 21.526], [2.906, 0.979, 17.824], [5.746, 6.239, 21.328], [6.873, 9.898, 17.702], [9.629, 7.924, 19.23], [1.664, 4.507, 19.55], [8.604, 0.991, 23.34], [4.497, 9.74, 22.914], [7.16, 0.99, 21.814], [6.896, 7.997, 19.516], [0.248, 9.723, 19.182], [8.1, 8.09, 17.79], [7.534, 7.897, 15.871], [3.021, 2.74, 21.527], [3.024, 6.238, 21.526], [5.488, 2.766, 19.128], [5.794, 0.991, 23.287], [1.91, 0.989, 21.811], [2.956, 8.003, 18.225], [4.386, 4.536, 19.342], [8.272, 9.74, 21.532], [1.912, 7.99, 21.812], [4.417, 0.997, 19.24], [8.603, 7.987, 23.339], [0.544, 7.991, 23.284], [7.16, 4.49, 21.812], [9.417, 2.754, 17.658], [8.24, 1.03, 18.1], [0.363, 2.735, 19.181], [3.983, 0.816, 13.097], [7.552, 8.475, 10.101], [8.576, 8.657, 13.948], [3.14, 2.712, 14.869], [0.715, 10.386, 11.865], [3.049, 5.74, 12.571], [5.484, 10.249, 15.528], [0.529, 5.929, 15.441], [0.019, 2.379, 11.431], [2.654, 1.916, 11.092], [5.919, 10.25, 11.666], [9.628, 4.482, 19.567], [6.929, 2.738, 17.677], [3.236, 0.752, 15.947], [5.682, 6.168, 15.449], [4.677, 8.597, 13.425]]}, "run_times": ["melt and quench of 2 cells with the learned potential PET-MAD, 64 runs (160 atoms): 3,698 to 8,943 s each on 4 vCPUs (AMD EPYC, Intel Xeon).", "r²SCAN relaxation, 128 runs (160 atoms): 133 to 767 s each on 16 vCPUs (AMD EPYC, Intel Xeon).", "HSE06 single point, 4 runs (160 atoms): 456 to 1,087 s each on 16 vCPUs (AMD EPYC, Intel Xeon)."]}